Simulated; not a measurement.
{"film": "amorphous In₂O₃", "defect": "one added H", "series": "Added H atoms in amorphous In₂O₃, from site to site", "method": "Plane-wave PAW DFT in our DFT code, at the one k-point (¼, ¼, ¼) and at the film's own fixed lattice. r²SCAN found the structures, with the middle of a smooth cutoff at 330 eV in the searches and then at 540 eV. HSE06, DD-PBE0 and HISS are single points at those structures, at 510 eV. DD-PBE0 has 1/ε∞ = 0.243 of exact exchange, by the film's calculated ε∞, and HISS is a double range-separated hybrid. An even number of electrons was relaxed without spin, and then tested for a lower magnetic state in r²SCAN, but in the hybrids only at saddles with a narrow gap. \"HSE06, relaxed\" is no single point, but has each structure converged again in HSE06. At each charge DFT relaxed starting structures about the site, and for a full shell that stayed there a learned potential proposed more. The lowest form at the site was taken, which needn't be the lowest in the cell. Where hops were searched, it then settled, step by step, into any lower minimum that it reaches with its electrons kept, either over less than 0.2 eV or, if that minimum is no hop away, by a way no higher than its lowest hop. Values are for the settled form unless they say otherwise. H was searched throughout one sphere, of radius 3.5 Å about an O, so its forms lie at different places. At +1 it's a hydroxyl. At −1 it was searched as H⁻ on metal, and separately as a hydroxyl beside two electrons that metals trap within 4.2 Å of the H, and a level takes the lower of those in each method unless it says otherwise. That second search mostly began by drawing two metals together as the O between them made way. It had no learned potential, hops or settling, so how fast its form arises is unknown, and charge 0 wasn't started from it. A hop moves an O or H by over 1.5 Å to another site, or changes what an H is bonded to. It keeps any trapped electrons at every minimum and saddle on its way, and in r²SCAN has a barrier back of at least 0.15 eV. Its barrier is r²SCAN's highest saddle over the start, with no zero-point energy or correction for images. Where it has several, those within 0.1 eV of that one were tested too, and some lower ones, as where its prefactor is large. Its rate adds the waiting time over any of them that lengthens the wait by a quarter or more in some method. An untested one may still be the slowest. A rate is along that one way, and counts no time in any minimum but the start. A hop's end may fall further. A single hop may be undone, so these aren't the activation energies of diffusion. Climbing-image nudged elastic bands (NEBs) ran towards the likeliest neighbouring minima. A saddle was sought at each hump, and any that converged was relaxed down both sides, until saddles, or NEBs with no hump, joined the two ends, or a few rounds had run. The lowest hops found are given, with each sort of end in turn. Rates are from harmonic transition-state theory with quantum modes and no thermal expansion, times Skodje and Truhlar's tunnelling factor for a parabolic barrier. A prefactor is one saddle's rate divided by exp(−barrier/kT), so it includes the zero-point energy, which the barrier leaves out. Every method's rate has r²SCAN's prefactor, in which any other mode within 15 cm⁻¹ of zero counts as 15. The modes are the whole cell's, at the lower cutoff. Structures and charges are r²SCAN's. In, Ga and Zn count as bonded to O within 2.65, 2.35 and 2.5 Å, and to H within 2.45, 2.2 and 2.25. A bond to O is broken or made if it passes that by 0.15 Å on both sides. Coordinates are in Å from the O, the vacant site, the H or the middle of two H.", "film's_making": "The film is modelled by 7 cubic, periodic and stoichiometric cells of 180 atoms, with no surface and no hydrogen of their own. A learned potential cooled each from a melt, at 30 K/ps from 1,900 to 700 K, at no pressure. Most compositions were cooled more slowly, but those like this one then tend to crystallise. 5 more of this film's cells were dropped for beginning to crystallise. r²SCAN relaxed the cells to zero pressure, though a cube keeps a shear stress of about 1 GPa, and aged them: it put a vacancy (neutral, and +2) or a proton at each O, or a hydride beside each metal atom, relaxed, undid that and relaxed again, and kept any form that was over 0.04 eV lower with no O–O or metal–metal bond. A wider search can still find lower ones. A sputtered or ALD film isn't made so, and its structure may differ.", "known_errors": "At 34 sites r²SCAN's search was repeated with twice the effort and another seed. Of their 50 lowest barriers, 37 stayed within 0.05 eV. The rest moved by a median of 24%, and three several-fold, mostly as the defect began in another form. At the full cutoff and with opposite finite differences, 12 hops' r²SCAN prefactors moved by 0.08 of a decade (root mean square; 20%), but the harmonic approximation itself wasn't tested. Converged again in cells eight times as large, in r²SCAN at the lower cutoff, 61 barriers moved by 0.10 eV (root mean square; 12% of their mean), and most where the defect rearranges the film widely. Nine more had saddles whose filled level lay over r²SCAN's conduction edge or within 0.3 eV of it, and at least four of those ionised. Even with their electrons kept at the defect, the nine fell by 25% on average (17% in HSE06 at those structures), and two by over 75%. At the same structures, 31 r²SCAN barriers differed in VASP by 0.05 eV (root mean square; 6%). Against the RPA at the same structures, 36 barriers of defects with H were on average 12% lower in r²SCAN, and 7 to 8% in HSE06 and DD-PBE0, while HISS's scattered by 12%. For 24 of bare vacancies, the root mean square difference was 5% in HSE06 and DD-PBE0, 10% in r²SCAN and 14% in HISS. ", "lab_check": "We found no measurement of single hops in a film, or of H⁻'s, so only H⁺'s long-range diffusion was tested. For H⁺ in crystalline In₂O₃, HSE06's diffusivity at 450 °C was 6 times the measured one, within our bar of 30 times, but its activation energy was 44% (0.21 eV) too high, which misses our bar of 25%. In amorphous InGaZnO₄, HSE06's diffusivity (a geometric mean of eight cells) was off from four measured ones by a factor of 12 (from the logarithms' root mean square), within the bar of 30, being about 12 times too low at 100 °C and 19 times too high at 400. Its activation energy was 54% (0.44 eV) over the slope through those four, which misses the bar of 25%, and the other methods' were 46 to 68% over. The search was widened after the first comparison, in which HSE06 had a factor of 14 and 61%. The four are from one study, by way of a later paper's figure, of films rich in H whose ratio we took to be 1:1:1, and don't lie on one line: deuterium's slope up to 200 °C is 0.89 eV, and H's from 300 °C is 1.29. In crystalline ZnO, where we set no bar as measured slopes disagree, HSE06's diffusivity at 300 °C was about 85 times two measured ones, which traps may lower. Models of films' anneals and transistors' drift that were built on like calculations have missed their tests against measurements.", "cell": {"atoms": "In72 O108", "side_Å": 13.46, "film's_density_g/cm³": 6.77}, "site": "cell 1, site 159, an O that was chosen at random, apart from its cell's others", "charges": [{"charge": "+1", "start": {"hydrogen_is": "a hydroxyl", "hydrogen": [{"nearest_O_Å": 0.996, "next_O_Å": 1.8, "between_those_O_Å": 2.77, "nearest_O's_metals": "In at 2.25 Å (5 O), In at 2.30 Å (6 O), In at 2.35 Å (6 O)", "Bader_charge_e": 0.61}]}, "search": "18 relaxations at neighbouring places, 32 NEBs and 40 saddles", "hops": [{"hop": "the proton moves to another O", "saddles_on_the_way": 1, "H_moves_Å": [0.79], "film's_change": {"furthest_move": "In by 0.15 Å"}, "saddle": {"its_unstable_mode_moves_most": "H", "hydrogen": [{"nearest_O_Å": 1.215, "next_O_Å": 1.27, "between_those_O_Å": 2.48, "nearest_O's_metals": "In at 2.18 Å (5 O), In at 2.19 Å (6 O), In at 2.23 Å (6 O)", "Bader_charge_e": 0.61}], "atoms_within_3.5_Å_of_the_moving_H_xyz": "H 0.00 0.00 0.00; O 0.99 -0.28 -0.65; O -0.98 0.20 0.79; In 0.24 0.29 2.63; In -2.25 -1.55 0.10; O -0.10 2.13 -1.71; In 2.19 -1.78 0.39; In 0.51 -1.61 -2.38; O 1.19 -1.51 2.19; In 1.77 1.28 -1.97; In -0.03 2.93 0.22; O -1.18 -2.41 -1.45; O 0.80 2.23 1.92; O -2.99 0.32 -1.27; In -3.04 1.30 0.70", "imaginary_wavenumber_cm⁻¹": 1030}, "end": {"hydrogen_is": "a hydroxyl", "hydrogen": [{"nearest_O_Å": 0.998, "next_O_Å": 1.81, "between_those_O_Å": 2.8, "nearest_O's_metals": "In at 2.19 Å (5 O), In at 2.22 Å (6 O), In at 2.27 Å (6 O)", "Bader_charge_e": 0.62}]}, "end_over_the_start_eV": {"r²SCAN": 0.08, "HSE06": 0.07, "DD-PBE0": 0.07, "HISS": 0.06, "HSE06, relaxed": 0.06}, "barrier_eV": {"r²SCAN": 0.23, "HSE06": 0.28, "DD-PBE0": 0.28, "HISS": 0.38, "HSE06, relaxed": 0.3}, "barrier's_range_across_methods": {"eV": 0.14, "percent_of_their_mean": 49}, "repeats": [{"method": "Exact exchange with RPA correlation in our DFT code, on r²SCAN's orbitals, with a screening cutoff of 200 eV and at the same k-point and structures. The program warns of so coarse a mesh, but in one InGaZnO₄ cell a 2×2×2 one moved a level and two barriers by under 0.01 eV (about 1% of a barrier).", "barrier_eV": 0.33}], "zero-point_change_eV": -0.13, "rates": {"100 °C": {"prefactor_THz": 160.0, "log10_of_the_rate_per_second": {"r²SCAN": 11.1, "HSE06": 10.4, "DD-PBE0": 10.4, "HISS": 9.1, "HSE06, relaxed": 10.2}, "range_in_decades": 2.0, "H's_rate_over_D's": 2.7}, "250 °C": {"prefactor_THz": 57.0, "log10_of_the_rate_per_second": {"r²SCAN": 11.5, "HSE06": 11.0, "DD-PBE0": 11.0, "HISS": 10.1, "HSE06, relaxed": 10.9}, "range_in_decades": 1.4, "H's_rate_over_D's": 2.2}, "400 °C": {"prefactor_THz": 34.0, "log10_of_the_rate_per_second": {"HSE06": 11.4, "DD-PBE0": 11.4, "HISS": 10.7, "HSE06, relaxed": 11.3}, "range_in_decades": 0.7, "H's_rate_over_D's": 1.9}}, "notes": ["No rate is given where the highest saddle counted, with its zero-point energy, is under 2kT, or where it would pass kT/h, as the theory then fails."]}, {"hop": "the proton moves to another O", "saddles_on_the_way": 2, "H_moves_Å": [0.97], "film's_change": {"furthest_move": "O by 0.93 Å", "move_over_0.5_Å": "5 O", "bonds_broken": "3 In–O", "bonds_made": "1 In–O"}, "saddle": {"its_unstable_mode_moves_most": "H", "hydrogen": [{"nearest_O_Å": 1.209, "next_O_Å": 1.3, "between_those_O_Å": 2.48, "nearest_O's_metals": "In at 2.15 Å (5 O), In at 2.18 Å (6 O), In at 2.24 Å (6 O)", "Bader_charge_e": 0.61}], "atoms_within_3.5_Å_of_the_moving_H_xyz": "H 0.00 0.00 0.00; O 0.29 0.75 -0.91; O -0.50 -0.50 1.09; In 0.58 2.26 0.59; O 2.07 -1.17 -0.51; O -2.46 -0.48 -0.93; In -2.47 0.49 1.08; In -1.25 0.57 -2.44; In -1.61 -2.32 0.39; In 2.35 0.49 -1.74; O -1.53 2.40 0.87; O 1.45 1.42 2.22; In 0.85 -0.53 2.86; O -0.47 -3.14 -1.14; In 1.29 -2.43 -2.00", "imaginary_wavenumber_cm⁻¹": 1096}, "end": {"hydrogen_is": "a hydroxyl", "hydrogen": [{"nearest_O_Å": 0.994, "next_O_Å": 1.84, "between_those_O_Å": 2.72, "nearest_O's_metals": "In at 2.15 Å (5 O), In at 2.18 Å (6 O), In at 2.29 Å (7 O)", "Bader_charge_e": 0.63}]}, "end_over_the_start_eV": {"r²SCAN": 0.42, "HSE06": 0.53, "DD-PBE0": 0.52, "HISS": 0.67}, "barrier_eV": {"r²SCAN": 0.66, "HSE06": 0.71, "DD-PBE0": 0.71, "HISS": 0.82, "HSE06, relaxed": 0.7}, "barrier's_range_across_methods": {"eV": 0.16, "percent_of_their_mean": 22}, "zero-point_change_eV": -0.14, "rates": {"100 °C": {"prefactor_THz": 3200.0, "log10_of_the_rate_per_second": {"r²SCAN": 6.5, "HSE06": 5.9, "DD-PBE0": 5.9, "HISS": 4.4, "HSE06, relaxed": 6.1}, "range_in_decades": 2.2, "H's_rate_over_D's": 4.5}, "250 °C": {"prefactor_THz": 870.0, "log10_of_the_rate_per_second": {"r²SCAN": 8.5, "HSE06": 8.1, "DD-PBE0": 8.1, "HISS": 7.0, "HSE06, relaxed": 8.2}, "range_in_decades": 1.5, "H's_rate_over_D's": 2.9}, "400 °C": {"prefactor_THz": 450.0, "log10_of_the_rate_per_second": {"r²SCAN": 9.7, "HSE06": 9.3, "DD-PBE0": 9.3, "HISS": 8.5, "HSE06, relaxed": 9.4}, "range_in_decades": 1.2, "H's_rate_over_D's": 2.3}}, "notes": ["At the end, relaxing in HSE06 led to another structure, with a move of 0.7 Å, so that has no value."]}, {"hop": "the proton moves to another O", "saddles_on_the_way": 4, "H_moves_Å": [3.53], "film's_change": {"furthest_move": "O by 0.41 Å", "bonds_broken": "1 In–O"}, "saddle": {"its_unstable_mode_moves_most": "H", "hydrogen": [{"nearest_O_Å": 1.218, "next_O_Å": 1.27, "between_those_O_Å": 2.48, "nearest_O's_metals": "In at 2.28 Å (6 O), In at 2.31 Å (6 O), In at 2.36 Å (6 O)", "Bader_charge_e": 0.59}], "atoms_within_3.5_Å_of_the_moving_H_xyz": "H 0.00 0.00 0.00; O -0.81 0.57 0.71; O 0.73 -0.58 -0.87; In -1.13 -0.22 -2.00; O -0.15 1.67 -1.93; In 2.42 -1.20 0.28; In -0.17 -0.46 2.68; O 0.85 -2.01 1.67; O -1.70 -2.00 -1.03; In -1.53 2.37 -0.48; In 1.91 1.20 -2.03; In -0.90 -2.93 0.79; O 3.11 0.69 -0.49; In -2.92 0.35 1.74; O -2.07 -1.57 2.22; O -2.81 1.05 -1.79", "imaginary_wavenumber_cm⁻¹": 1073}, "end": {"hydrogen_is": "a hydroxyl", "hydrogen": [{"nearest_O_Å": 0.972, "next_O_Å": 2.31, "between_those_O_Å": 3.27, "nearest_O's_metals": "In at 2.32 Å (6 O), In at 2.32 Å (6 O), In at 2.44 Å (6 O)", "Bader_charge_e": 0.55}]}, "end_over_the_start_eV": {"r²SCAN": 0.65, "HSE06": 0.59, "DD-PBE0": 0.59, "HISS": 0.52, "HSE06, relaxed": 0.6}, "barrier_eV": {"r²SCAN": 1.13, "HSE06": 1.05, "DD-PBE0": 1.06, "HISS": 1.03, "HSE06, relaxed": 1.06}, "barrier's_range_across_methods": {"eV": 0.1, "percent_of_their_mean": 9}, "zero-point_change_eV": -0.1, "other_saddles_that_slow_it": [{"over_r²SCAN's_highest_eV": {"r²SCAN": -0.23, "HSE06": -0.24, "DD-PBE0": -0.24, "HISS": -0.28}, "imaginary_wavenumber_cm⁻¹": 241, "zero-point_change_eV": 0.01, "prefactor_THz": {"100 °C": 6.0, "250 °C": 7.2, "400 °C": 7.9}}, {"over_r²SCAN's_highest_eV": {"r²SCAN": -0.31, "HSE06": -0.33, "DD-PBE0": -0.33, "HISS": -0.38}, "imaginary_wavenumber_cm⁻¹": 58, "zero-point_change_eV": 0.03, "prefactor_THz": {"100 °C": 1.1, "250 °C": 1.4, "400 °C": 1.6}}], "rates": {"100 °C": {"prefactor_THz": 690.0, "log10_of_the_rate_per_second": {"r²SCAN": -0.4, "HSE06": 0.6, "DD-PBE0": 0.5, "HISS": 1.0, "HSE06, relaxed": 0.5}, "range_in_decades": 1.4, "H's_rate_over_D's": 4.8}, "250 °C": {"prefactor_THz": 200.0, "log10_of_the_rate_per_second": {"r²SCAN": 3.3, "HSE06": 4.1, "DD-PBE0": 4.0, "HISS": 4.4, "HSE06, relaxed": 4.0}, "range_in_decades": 1.0, "H's_rate_over_D's": 2.6}, "400 °C": {"prefactor_THz": 110.0, "log10_of_the_rate_per_second": {"r²SCAN": 5.4, "HSE06": 6.0, "DD-PBE0": 6.0, "HISS": 6.3, "HSE06, relaxed": 6.0}, "range_in_decades": 0.9, "H's_rate_over_D's": 1.9}}, "notes": ["Its rates, and H's over D's (in r²SCAN), count the other saddles given too, while the barrier and the prefactor beside them are those of r²SCAN's highest alone. A height over it is from single points at both saddles, as the search left them, with spin tested only at a narrow gap. Relaxed HSE06 takes HSE06's."]}]}, {"charge": "−1", "start": {"hydrogen_is": "H on metal", "hydrogen": [{"nearest_O_Å": 2.665, "its_metals": "In at 1.83 Å (4 O), In at 2.23 Å (5 O)", "Bader_charge_e": -0.45}]}, "search": "22 relaxations at neighbouring places, 11 NEBs and 14 saddles", "ionising": "It can give electrons to the conduction band, as it becomes a hydroxyl. In r²SCAN the lowest such way found has its top 0.91 eV over the start. That is only an upper bound, and has no rate, since the band lies well over its true edge at this k-point.", "hops": [{"hop": "H moves among the metals", "saddles_on_the_way": 1, "H_moves_Å": [1.54], "film's_change": {"furthest_move": "O by 1.22 Å", "move_over_0.5_Å": "5 O and 3 In", "bonds_broken": "4 In–O", "bonds_made": "6 In–O"}, "saddle": {"its_unstable_mode_moves_most": "O", "hydrogen": [{"nearest_O_Å": 2.485, "its_metals": "In at 2.00 Å (4 O), In at 2.04 Å (4 O)", "Bader_charge_e": -0.47}], "moving_O's_metals": "In at 2.05 Å (5 O), In at 2.10 Å (5 O), In at 2.11 Å (6 O)", "atoms_within_3.5_Å_of_the_moving_O_xyz": "O 0.00 0.00 0.00; In -1.01 -1.43 -1.06; In -0.98 1.04 1.54; In 1.61 1.32 -0.32; O 2.52 -0.28 0.94; O 0.29 2.60 0.91; O -2.32 -0.62 1.56; O -1.29 0.08 -2.59; In 1.67 -2.22 1.05; O -0.03 -2.98 -0.06; O 0.80 2.21 -2.14; In -1.26 2.15 -2.01; O 2.86 0.37 -1.75"}, "end": {"hydrogen_is": "H on metal", "hydrogen": [{"nearest_O_Å": 2.368, "its_metals": "In at 1.79 Å (4 O), In at 2.29 Å (6 O)", "Bader_charge_e": -0.42}]}, "end_over_the_start_eV": {"r²SCAN": 0.21, "HSE06": 0.19, "DD-PBE0": 0.19, "HISS": 0.13, "HSE06, relaxed": 0.19}, "barrier_eV": {"r²SCAN": 0.47, "HSE06": 0.43, "DD-PBE0": 0.44, "HISS": 0.36, "HSE06, relaxed": 0.44}, "barrier's_range_across_methods": {"eV": 0.11, "percent_of_their_mean": 26}, "repeats": [{"method": "Exact exchange with RPA correlation in our DFT code, on r²SCAN's orbitals, with a screening cutoff of 200 eV and at the same k-point and structures. The program warns of so coarse a mesh, but in one InGaZnO₄ cell a 2×2×2 one moved a level and two barriers by under 0.01 eV (about 1% of a barrier).", "barrier_eV": 0.48}], "notes": ["It has no rates, as the start or the saddle has another imaginary mode, or the saddle none."]}]}], "note_on_the_runs": "A run of rough relaxations has up to four, with the time of all and the steps of the longest.", "run_times": ["rough r²SCAN relaxations of a search, in our DFT code, 11 runs (181 atoms): 167 to 785 s each on 8 vCPUs (AMD EPYC).", "rough r²SCAN bands, with their saddles and descents, in our DFT code, 43 runs (181 atoms): 135 to 3,576 s each on 8 vCPUs (AMD EPYC).", "r²SCAN saddle search and single point, in our DFT code, 5 runs (181 atoms): 353 to 1,071 s each on 8 vCPUs (AMD EPYC).", "single points in HSE06, DD-PBE0, HISS, with the search for lower states, in our DFT code, 8 runs (181 atoms): 39 to 56 s each on one H200.", "HSE06 saddle search and single point, in our DFT code, 4 runs (181 atoms): 29 to 35 s each on one H200.", "r²SCAN relaxation and single point, in our DFT code, 4 runs (181 atoms): 297 to 399 s each on 8 vCPUs (AMD EPYC).", "HSE06 relaxation and single point, in our DFT code, 4 runs (181 atoms): 23 to 31 s each on one H200.", "the whole cell's rough r²SCAN force constants, by finite differences, in our DFT code, 6 runs (181 atoms): 215 to 274 s each on one H200.", "single point with r²SCAN, then the RPA, in our DFT code, 4 runs (181 atoms): 113 to 116 s each on one H200.", "the whole cell's rough r²SCAN force constants, by finite differences, in our DFT code, 2 runs (181 atoms): 194 to 229 s each on one H100.", "single points in r²SCAN, HSE06, DD-PBE0, HISS, with the search for lower states, in our DFT code, 3 runs (181 atoms): 44 to 56 s each on one H100."]}